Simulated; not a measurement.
{"formula": "Bi2TeO6", "space_group": "P2_1/c", "property": "point defect", "of": {"defect": "Bi vacancy"}, "method": {"name": "r²SCAN supercell at one k-point, searched from several starting structures in PBEsol, corrected for its size, and set against HSE06's band edges", "program": "VASP 6.6.1, with our DFT code for the band edges and the permittivity, and pydefect 0.10.1 for the correction", "known_error": "This sort of defect wasn't checked systematically, but donors' levels deeper than 0.1 eV were 0.4 eV from measured ones on average, and anion vacancies' 0.6 eV, and localised holes were up to 0.8 eV too deep; formation energies were 0.5 eV off for Schottky and Frenkel pairs, nearly all in halides, and a like calculation of neutral oxygen vacancies was 0.8 eV off."}, "notes": ["Charges from +3 to −3 were calculated, in a supercell of 72 atoms whose images lie 10.9 Å apart. There, at one mean-value k-point, away from Γ, VASP relaxed 50 defect structures with PBEsol, and then, with r²SCAN, the best at each charge that the defect held. A relaxation stops, often at its first step in the second functional, once it is predicted to gain under 4 meV more in the first or 8 meV in the second, and that gain is counted. One that runs out of steps may have up to 50 meV left. The size correction (after Kumagai and Oba) uses a static permittivity of 11.3 to 17.4 by axis.", "The remaining notes are on the crystal's structure and ground state.", "With spin–orbit coupling a gap in r²SCAN is usually too narrow, so it needn't be nearer the real one than the gap without."], "caution": "Some of these results are doubtful; see the notes after them.", "structure": {"cell": {"a": 5.453, "b": 6.813, "c": 9.426, "beta": 123.48}, "sites": [["Bi", "4e", 0.2901, 0.1055, 0.7693], ["Te", "2a", 0, 0, 0], ["O", "4e", 0.1354, 0.0913, 0.2248], ["O", "4e", 0.2648, 0.7799, 0.0977], ["O", "4e", 0.3117, 0.1455, 0.0067]], "relaxed_in": "r²SCAN", "starting_structure": "a calculated one from the Open Quantum Materials Database"}, "values": {"host_band_gap_eV": 4.92, "stable_charges": null, "transition_levels": [{"charges": "-1/-2", "above_valence_band_eV": null, "below_conduction_band_eV": null}, {"charges": "-2/-3", "above_valence_band_eV": 2.05, "below_conduction_band_eV": 2.86, "kind": "hole localised at the defect"}], "formation_energy_with_fermi_level_at_valence_band_top_eV": {"+2": 0.91, "+1": 1.52, "0": 2.92, "-1": null, "-2": 6.3, "-3": 8.35}, "formation_energy_with_fermi_level_in_mid_gap_eV": 0.98, "growth_for_these_energies": {"chemical_potentials_from_elements_at_0_K_eV": {"Bi": -3.51}, "in_equilibrium_with": ["solid TeO₃ from the Materials Project", "solid Bi₆Te₂O₁₅", "solid BiTeO₄ from the Materials Project"]}, "unpaired_electrons": {"-2": 1, "-3": 0}, "capture_of_a_carrier": {"charge_before": -2, "captures": "electron", "zero_phonon_line_eV": 2.86, "relaxation_energy_eV": 1.39, "mean_phonon_energy_meV": 50, "huang_rhys_factor": 27.8, "classical_barrier_to_nonradiative_capture_eV": 0.39, "emission_peak_if_radiative_eV": 1.47, "emission_width_at_300_K_eV": 0.72}}, "ground_state": {"method": "r²SCAN", "program": "our DFT code", "energy_above_hull_meV_per_atom": 27, "magnetic_order": "none"}, "notes_on_the_results": {"notes": ["Aligned by the mean electrostatic potential, HSE06's valence-band top lies 0.60 eV below r²SCAN's, and its conduction-band bottom 0.28 eV above r²SCAN's, whose gap is 4.04 eV with the supercell's settings. These values leave out spin–orbit coupling, which narrows the ground state's gap by 0.40 eV. Unless it is said below, a deep level stays put while those edges move, so its depth changes by that edge's shift.", "The level (−1/−2) isn't given: a further hole may well be held like the one before it, but this method can't show how deeply. At the level (−2/−3) the hole is localised on a pair of O that were 2.69 Å apart. Its energy is taken from the orbital that it empties, in the distorted cell with that orbital filled, since r²SCAN would spread it out, and moves with the valence-band top from r²SCAN to HSE06.", "At a charge of −3, its 3 nearest O (at first 2.18 Å away) move by 0.2 to 0.6 Å outwards. At a charge of 0, with one unpaired electron and 96% of the atoms' spin on two O, one O atom nearby moves 1.7 Å, and then has 1 O at 1.31 Å. At a charge of +1, with two unpaired electrons and 96% of the atoms' spin on two O, one O atom nearby moves 1.5 Å towards the site, and then has 1 O at 1.22 Å, while one other O atom moves 0.9 Å towards the site. At a charge of +2, with one unpaired electron and 90% of the atoms' spin on three O, one O atom nearby moves 2.4 Å, into the empty site, and then has 2 O at 1.35 to 1.37 Å. At a charge of −2 the defect has the localised hole. It is shared by two O, which close from 2.69 to 2.35 Å and hold 63% and 32% of its orbital.", "At a charge of +3 it or the atoms near it can rearrange, but the best such structure that was found misses being stable by 0.33 eV where it comes nearest: one O atom nearby moves 2.7 Å, into the empty site, and then has 2 O at 1.25 to 1.51 Å, while one other O atom moves 2.0 Å towards the site.", "By these energies the crystal can't form from O₂ at 1000 K and 1 bar (−1.10 eV for O), so, of the growths that its competing phases allow, the one that needs the least of that gas is taken, whether or not it is the best. These energies put the crystal 3 meV per atom above its competing phases of other formulas, which is within the functional's error, so it is taken as level with them, which narrows the chemical potentials' range or fixes them.", "At a charge of −2 the defect can capture an electron from the conduction-band bottom, which frees 2.86 eV. The atoms then move, by 4.5 amu^½ Å in mass-weighted distance, and give 1.39 eV to phonons, so the emission peaks at 1.47 eV. Of that relaxation, 0.28 eV is the correction for the cell's size, mostly for the ions' polarisation beyond it. The motion and its forces are only those within the cell. By the forces that set off that motion, the phonons' mean energy is 50 meV, and so the Huang–Rhys factor is 28. That makes the band 0.62 eV wide at half its height in the cold, and 0.72 eV at 300 K. The two states' parabolas cross 0.39 eV up, which is the classical barrier to capture without light. Any error in HSE06's gap passes into these energies. Stiff modes rule the phonons' mean energy, so the Huang–Rhys factor is a lower bound. The electron is taken from its band's edge, though by this method it first traps itself in this crystal, by 0.78 eV, which would lower the zero-phonon line by as much. In our tests in GaN, this method's emission peaks were 0.15 to 0.9 eV too low.", "At a charge of +1 at least one starting structure didn't settle, or rearranged the whole cell, and is left out. At a charge of −1 or above, the vacancy's holes can bond the anions around it in many ways. So further starting structures brought those anions together, or moved one towards the empty site. The most promising new structures, if any, were also relaxed in r²SCAN, and count where it finds them clearly lower. A still lower one isn't ruled out.", "These further numbers aren't settled. A state at a charge of −1 isn't counted, since this method can't put a further, loosely held hole on the same footing as the trapped first one. If it is counted, then by r²SCAN's own states, at +3, +2, +1, 0, −1, −2 and −3, without the trapped one, the metastable (−1/−2) lies 1.40 eV above the valence-band top, and (0/−3) lies 1.81 eV above the valence-band top.", "With the Fermi level at the conduction-band bottom, Te on Bi's site and a distant vacancy of Te together cost 5.6 eV less, so there this vacancy may turn into such a pair. By this method a hole also traps itself in the perfect crystal, by 0.76 eV, so no more than the rest of its depth binds it to the defect. Whether a charge more positive than −1 is stable isn't known, since that turns on an energy that this method can't give.", "These numbers aren't settled, and are only for information. The charges that came out stable are +2, +1, 0, −2 and −3. With the Fermi level at the valence-band top, the formation energy came out at 1.25 eV at a charge of +3 and 6.05 eV or less at −1. A bound isn't a run's energy, but that of the next charge with a weakly bound carrier added. Counted from the valence-band top, the runs put the level (+2/+1) at 0.61 eV, the level (+1/0) at 1.41 eV and the level (0/−2) at 1.69 eV.", "With the Fermi level less than 2.13 eV below the conduction-band bottom its energy is below zero, so it would form until it had pushed the Fermi level back.", "The size correction reaches 1.8 eV, so the energy at a charge of −3 is less sure. Each charge's spin was chosen at a k-point that splits degenerate levels, and in PBEsol unless another came close there, so a higher one may be the true one. Only the nearest neighbours are listed, so longer bonds may be left out. In such a compound of Bi, HSE06's gap may be too wide as well as too narrow, and the levels' depths err with it. The edges' error also passes into the formation energies of charged states, and of those with a shallow or localised carrier.", "The remaining notes are on the crystal's structure and ground state.", "The crystal's relaxation moved far from the starting structure.", "The crystal lies 27 meV per atom above another structure of this formula, one from our own calculations in space group P2_1/c too but with its atoms arranged differently.", "Another structure of this formula, one from the Materials Project in space group Cmce, lies 19 meV per atom below the crystal.", "Without spin–orbit coupling, a wide gap in r²SCAN of an oxide of Bi is typically within about 10% of the measured edge of absorption."]}, "run_times": {"this_property": ["Our DFT code, r²SCAN single point (18 atoms, 36 k-points): 10 s on 4 vCPUs (AMD EPYC).", "Our DFT code, HSE06 single point with band energies (18 atoms, 24 k-points, bands at 3 k-points): 87 s on 16 vCPUs (AMD EPYC).", "Our DFT code, r²SCAN single point with band energies (18 atoms, 72 k-points, bands at 4 k-points): 21 s on 4 vCPUs (AMD EPYC).", "Our DFT code, r²SCAN DFPT Γ-point phonons, permittivity and Born charges with their ground state (18 atoms, 36 k-points, further k-points of its own for the field's response): 46 s on 16 vCPUs (AMD EPYC).", "pydefect, finite-size charge corrections, 63 runs: 2 to 3 s each on 4 vCPUs, summing to 2.4 min.", "Its runs, timed or not, include those on the perfect crystal, and any on an element, but not those behind its hull of competing phases."]}}